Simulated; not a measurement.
{"formula": "Nb6AlTe", "space_group": "Pm-3", "property": "electron–phonon coupling and superconductivity", "method": {"name": "Harmonic phonons and their coupling to the electrons by linear response in PBEsol, with spin–orbit coupling, and then the isotropic Eliashberg equations, with an assumed μ* of 0.13, the conventional value (arXiv:cond-mat/9604124), which we take at the phonons' root mean square energy", "program": "dft", "known_error": "In our tests on 11 heavy superconductors it gave 0.4 to 3.4 times the measured transition temperatures, and typically 0.8 times."}, "notes": ["The mesh of phonons stands for a supercell 16 Å wide. The electrons' smearing of 0.4 eV, with which the phonons were calculated, can hide a weak charge-density wave. For the sums over the Fermi surface, the phonons and their coupling were interpolated onto a much denser mesh.", "Our own script gets the gap at 0 K, which is Δ and not 2Δ, from the isotropic transition by Mitrović's fit, the coherence length from that gap, and the penetration depth from λ and the plasma energy, as means over directions for a crystal without defects.", "It's in PBEsol since we don't run r²SCAN's linear response with spin–orbit coupling."], "caution": "Some of these results are doubtful; see the notes after them.", "values": {"electron_phonon_coupling_lambda": 1.36, "lambda_by_the_element_that_moves": {"Nb": 1.13, "Al": 0.07, "Te": 0.16}, "three_lowest_branches_share_of_lambda_percent": 15, "most_strongly_coupled_share_of_the_zone_that_gives_half_of_lambda_percent": 46, "superconducting_temperature_K": 22, "superconducting_temperature_at_other_mu_star_K": {"0.10": 25, "0.16": 19}, "superconducting_temperature_anisotropic_K": 23, "superconducting_temperature_by_mcmillans_formula_K": 21, "superconducting_temperature_by_allen_and_dynes_formula_K": 22, "superconducting_gap_meV": 3.9, "gap_spread_percent": 36, "london_penetration_depth_nm": 110, "coherence_length_nm": 4.1, "sommerfeld_coefficient_with_phonon_enhancement_mJ_per_K2_per_mol_of_formula_units": 72, "states_of_both_spins_at_fermi_level_per_eV_per_atom": 1.62, "plasma_energy_eV": 2.8, "root_mean_square_fermi_speed_1e6_m_per_s": 0.18, "coupling_weighted_logarithmic_mean_phonon_energy_meV": 19, "coupling_weighted_root_mean_square_phonon_energy_meV": 21, "lambda_times_mean_square_phonon_energy_meV2": 600, "phonon_energy_below_which_half_of_lambda_lies_meV": 19, "highest_phonon_energy_meV": 37}, "structure": {"cell": {"a": 5.229}, "sites": [["Nb", "6f", 0.2459, 0, 0.5], ["Al", "1a", 0, 0, 0], ["Te", "1b", 0.5, 0.5, 0.5]], "relaxed_in": "r²SCAN", "starting_structure": "a guess, made by putting other elements into another crystal's structure, and relaxing or resizing it with learned potentials"}, "ground_state": {"method": "r²SCAN", "program": "dft", "energy_above_hull_meV_per_atom": 0, "magnetic_order": "none"}, "notes_on_the_results": {"notes": ["The values aren't for the structure given, but for the one to which it relaxes again in PBEsol without spin–orbit coupling, where its volume is 2.5% smaller.", "The density of states is averaged over much less than 0.1 eV, and a mean over that range differs from it.", "The anisotropic transition temperature is from equations that let the gap vary over the Fermi surface, and follow the density of states away from the Fermi level. At a quarter of that temperature, the middle 90% of the states at the Fermi level have gaps of 3.50 to 4.98 meV, a spread of 36% of their mean.", "With an eighth of the points on the mesh for the Fermi surface, λ comes out 1% lower, and the transition 0.4 K lower. The density of states on the mesh for the Fermi surface is 8% above the converged one, so λ is probably about as much too high. The figure that is given for the states at the Fermi level is the converged one, and not the mesh's. There were 2 runs, in which the phonons' mesh, the k-points and the Fermi surface's mesh stood for supercells of the following widths. At 16, 31 and 83 Å, the Fermi surface wasn't well resolved, and λ was 1.36. The run at 16, 31 and 114 Å gave this result. The phonons' own mesh wasn't refined. The phonons were calculated directly at none of the wavevectors that would double the primitive cell, so an instability there could be missed.", "Its λ is over 1.3, and one so large is often overstated. In our test, three compounds with one got about two to three times the λ that measurements give. The Fermi level lies on a narrow peak, where the density of states is 62% above its mean over about 0.2 eV either way. The smeared phonons don't feel that peak, and scattering would wash it out, so λ may be too high. Spin fluctuations are left out, and if they are strong here they would lower the transition, or remove it."]}, "run_times": {"this_property": ["PBEsol single point, 2 runs (8 atoms): 4 s (54 k-points) and 8 s (686 k-points) on 4 vCPUs (Intel Xeon).", "PBEsol relaxation (8 atoms, 250 k-points, 5 steps): 8 s on 4 vCPUs (Intel Xeon).", "PBEsol+SOC DFPT electron–phonon coupling with its ground state, Boltzmann resistivity and Eliashberg equations, 2 runs (8 atoms, 6×6×6 k-mesh, 3×3×3 q-mesh): 20 min (22×22×22 fine k- and q-mesh) and 25 min (16×16×16 fine k- and q-mesh) on 60 vCPUs (Intel Xeon).", "Together these used 46 vCPU-hours."]}}